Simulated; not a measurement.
{"formula": "Ag4Zn2F9", "space_group": "C2/c", "property": "orbital make-up of the electronic states", "method": {"name": "r²SCAN, with Löwdin's projections of the states", "program": "our DFT code", "known_error": "In our tests on 61 crystals, our DFT code and VASP agreed within 0.05 eV on a centre and 1 point on a share nine times in ten, but another choice of orbitals often changes a share by 10 to 60% of itself, and typically moves a centre by 0.1 eV, or by 0.3 for an early metal's d and 0.7 for a metal's p."}, "notes": ["Our DFT code projects the states on free atoms' orbitals, made orthogonal by Löwdin's method, and our own script averages over energy, so counts and shares are approximate.", "A shell's centre is the mean energy of the middle 80% of its filled states, over all its element's atoms, and its marks are the means around their 10% and 90% points. Its count includes its share of the bonds, so a formally empty shell has one too.", "What a shell has below the lowest energy that is counted, as in the 2s bands of N, O and F, is left out, so its count can be short.", "In our tests against measurement (in arXiv:1505.05245 and arXiv:2007.11150), r²SCAN put the d states of Zn and Cd 1.6 to 3.2 eV too high.", "Energies are from the Fermi level, and states are counted down to −12 eV, or −17 for Zn 3d. A shell may have gaps between its marks, so its centre is a mean and needn't be a level. Weight in a distant band can pull a mark far out, and the centre too.", "Densities of states are of both spins, and are converged to about 5%, except beside narrow peaks and in dips. Those at the Fermi level are averaged over about 0.1 eV, so beside a steep edge they take in its tail.", "The rest of the states lies in shells that aren't named, such as most elements' outer s, or in no orbital, as between the atoms. Most metals' empty p shells aren't projected on, so their neighbours' counts and shares take in part of that weight.", "The remaining notes are on the crystal's structure and ground state.", "Without a U, r²SCAN can turn an insulating oxide or halide with moments into a metal.", "r²SCAN can give a metal moments that are too large, or that the real one lacks, and can choose the wrong order."], "caution": "The crystal's structure or ground state is in some doubt; see the notes after the results.", "values": {"filled_shells": {"Ag 4d": {"electrons_per_atom": 9.8, "centre_eV": -1.52, "lower_mark_eV": -3.7, "upper_mark_eV": -0.5}, "Zn 3d": {"electrons_per_atom": 10.0, "centre_eV": -4.32, "lower_mark_eV": -5.8, "upper_mark_eV": -2.4}, "F 2p": {"electrons_per_atom": 5.7, "centre_eV": -4.01, "lower_mark_eV": -5.8, "upper_mark_eV": -1.5}}, "states_at_the_fermi_level_per_eV_per_atom": 0.5, "mean_states_per_eV_per_atom_in_ranges_from_the_fermi_level": {"−1.5 to 0 eV": 1.22, "−0.3 to 0 eV": 0.52, "0 to 0.3 eV": 0.23, "0 to 1.5 eV": 0.046}, "shares_at_the_fermi_level_percent": {"Ag 4d": 69, "F 2p": 28, "Zn 3d": 1, "the rest": 2}, "states_at_the_fermi_level_per_eV_per_atom_of_its_element": {"Ag 4d": 1.29, "Zn 3d": 0.032, "F 2p": 0.23}}, "structure": {"cell": {"a": 10.022, "b": 5.727, "c": 14.842, "beta": 94.99}, "sites": [["Ag", "8f", 0.1646, 0.0158, 0.1905], ["Ag", "8f", 0.174, 0.0273, 0.4822], ["Zn", "8f", 0.0045, 0.4898, 0.8499], ["F", "4e", 0, 0.7638, 0.25], ["F", "8f", -0.0016, 0.1935, 0.4055], ["F", "8f", 0.1325, 0.3718, 0.2556], ["F", "8f", 0.1428, 0.3259, 0.5989], ["F", "8f", 0.1618, 0.3605, 0.9221]], "relaxed_in": "r²SCAN", "starting_structure": "a calculated one from the Alexandria database"}, "ground_state": {"method": "r²SCAN", "program": "our DFT code", "energy_above_hull_meV_per_atom": 50, "magnetic_order": "ferromagnetic", "kind_of_order_is_decided_in_this_method": false}, "notes_on_the_results": {"notes": ["Within 1.5 eV of the Fermi level the density of states, per eV and atom and averaged over about 0.1 eV, is highest (2.15) at −1.35 eV. It stays above half of that from −1.83 to −0.48 eV, which reaches beyond those 1.5 eV. Within 1.5 eV of the Fermi level it is lowest (0.000) at +0.95 eV.", "The remaining notes are on the crystal's structure and ground state.", "The magnetic order is undecided, since the lowest states are too close to rank with confidence.", "The ground state's Fermi level lies about 0.1 eV below a gap of about 1.6 eV, with 2 holes between them for every 30 atoms."]}, "run_times": {"this_property": ["Our DFT code, r²SCAN single point with density of states (30 atoms, 147 k-points, 845-point k-mesh for the density of states, spin-polarised): 14 min on 16 vCPUs (AMD EPYC)."]}}